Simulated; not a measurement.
{"formula": "ScCuIn", "space_group": "Pmma", "property": "plasma frequency and Fermi velocity", "method": {"name": "r²SCAN", "program": "The DFT code and BoltzTraP2 26.3.1", "known_error": "In our tests on 28 metals, its plasma frequencies missed the measured ones by 13% in the median and were mostly too high, most of all in the magnets Fe and FeSn, at 1.7 and 2.6 times the measured."}, "notes": ["BoltzTraP2 interpolated the bands from 780 irreducible k-points. The sums over the Fermi surface are at 300 K, without spin–orbit coupling. The plasma frequency is Drude's, unscreened. All electrons are taken to have one mean free path λ, which isn't calculated. Correlations that make electrons heavier are left out."], "caution": "Some of these results are doubtful; see the notes after them.", "structure": {"cell": {"a": 12.885, "b": 3.477, "c": 7.453}, "sites": [["Sc", "2e", 0.25, 0, 0.1713], ["Sc", "4i", 0.051, 0, 0.7872], ["Cu", "2e", 0.25, 0, 0.5665], ["Cu", "4j", 0.0892, 0.5, 0.0668], ["In", "2f", 0.25, 0.5, 0.8368], ["In", "4j", 0.1115, 0.5, 0.4304]], "relaxed_in": "r²SCAN", "starting_structure": "a calculated one from the Alexandria database"}, "values": {"plasma_frequency_eV": 3.05, "rms_fermi_velocity_1e5_m_per_s": 4.64, "resistivity_times_mean_free_path_1e-16_ohm_m2": 26.6, "lowest_plasma_frequency_eV": 1.22, "highest_plasma_frequency_eV": 4.97, "resistivity_times_mean_free_path_along_best_axis_1e-16_ohm_m2": 10.4, "resistivity_times_mean_free_path_along_worst_axis_1e-16_ohm_m2": 129}, "ground_state": {"method": "r²SCAN", "program": "dft", "energy_above_hull_meV_per_atom": 8, "magnetic_order": "none"}, "notes_on_the_results": {"notes": ["The plasma frequency is 4.97 eV along b, 1.34 along a and 1.22 along c, with a root mean square of 3.05. On their own k-mesh, these sums have 0.31 states per eV and atom at the Fermi level.", "The resistivity times λ is 10.4 × 10⁻¹⁶ Ω m² along b, 111 along a and 129 along c, with a harmonic mean of 26.6.", "Its free electrons move almost only along one direction. Such a metal often opens a gap by a Peierls distortion, which needs a larger cell or less symmetry than the relaxation allows.", "The remaining notes are on the crystal's structure and ground state.", "The crystal lies 8 meV per atom above another structure of this formula, one built by analogy with a form of YCuIn, in space group P-62m."]}, "run_times": {"this_property": ["r²SCAN single point with band energies, 7 runs (18 atoms, 144 k-points): from 16 s (bands at 54 k-points) to 78 s (bands at 320 k-points) on 16 vCPUs, summing to 5.9 min.", "BoltzTraP2, band interpolation and Boltzmann transport, 4 runs (18 atoms, 10 bands): from 4 s (54 irreducible k-points) to 9 s (780 irreducible k-points) on 4 vCPUs (AMD EPYC), summing to 23 s.", "Together these used 95 vCPU-minutes."]}}